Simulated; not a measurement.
{"formula": "Sc3IrIn2", "space_group": "Cmmm", "property": "electric field gradients and quadrupole couplings", "method": {"name": "r²SCAN", "program": "dft", "known_error": "These runs use's own PAW data, which differ from the ground state's."}, "notes": ["The gradients are for atoms at rest. Vzz is the tensor's principal value of largest size. A coupling is the size of eQVzz/h, for the isotope's tabulated quadrupole moment Q (Stone, IAEA, INDC(NDS)-0833, 2021). A site's number counts its element's sites in the structure's order.", "Spin–orbit coupling is left out, which can move the gradients at and beside Ir and In. In our tests it moved some heavy elements' by next to nothing, and Bi's in Bi₂Se₃ by over half."], "caution": "Some of these results are doubtful; see the notes after them.", "structure": {"cell": {"a": 4.805, "b": 14.649, "c": 6.943}, "sites": [["Sc", "4k", 0, 0, 0.2384], ["Sc", "8n", 0, 0.3239, 0.2177], ["Ir", "4i", 0, 0.1478, 0], ["In", "2b", 0.5, 0, 0], ["In", "2c", 0.5, 0, 0.5], ["In", "4j", 0, 0.1645, 0.5]], "relaxed_in": "r²SCAN", "starting_structure": "a calculated one from the Alexandria database"}, "values": {"sites": {"Sc1": {"Vzz_1e21_V_per_m2": 2.66, "asymmetry": 0.44, "isotope": "45Sc", "quadrupole_coupling_size_MHz": 14.1, "highest_NQR_line_MHz": 2.97}, "Sc2": {"Vzz_1e21_V_per_m2": -1.81, "asymmetry": 0.46, "isotope": "45Sc", "quadrupole_coupling_size_MHz": 9.61, "highest_NQR_line_MHz": 2.01}, "Ir": {"Vzz_1e21_V_per_m2": -7.34, "asymmetry": 0.05, "Vzz_axis": "along a", "isotope": "191Ir", "quadrupole_coupling_size_MHz": 145, "highest_NQR_line_MHz": 72.4}, "In1": {"Vzz_1e21_V_per_m2": -4.68, "asymmetry": 0.99, "isotope": "115In", "quadrupole_coupling_size_MHz": 87.4, "highest_NQR_line_MHz": 13.3}, "In2": {"Vzz_1e21_V_per_m2": 4.85, "asymmetry": 0.99, "isotope": "115In", "quadrupole_coupling_size_MHz": 90.6, "highest_NQR_line_MHz": 13.8}, "In3": {"Vzz_1e21_V_per_m2": -1.77, "asymmetry": 0.73, "isotope": "115In", "quadrupole_coupling_size_MHz": 33.1, "highest_NQR_line_MHz": 5.28}}}, "ground_state": {"method": "r²SCAN", "program": "dft", "energy_above_hull_meV_per_atom": 52, "magnetic_order": "none"}, "notes_on_the_results": {"notes": ["By Löwdin's projections in the DFT code, Ir's d orbitals hold 8.11 electrons, and dxy + dx²−y² − (dxz + dyz)/2 − dz² is +0.01, with z along the axis of Vzz. These counts move charge from anions to cations, so they compare only between sites with like neighbours, and to about 0.03 electron. A positive imbalance makes Vzz more positive, but uneven p orbitals, which aren't counted, often outweigh it.", "The gradient at Ir is less sure than the known error says.", "At Sc1, Sc2, In1, In2 and In3, a coarser mesh of k-points may change the gradient by up to a quarter, or by 0.04 × 10²¹ V/m² where it is small.", "Where the asymmetry is near 1, Vzz's sign and axis say little."]}, "run_times": {"this_property": ["r²SCAN single point with electric field gradients (12 atoms, 750 k-points): 77 s on 4 vCPUs (Intel Xeon).", "r²SCAN single point with electric field gradients on a coarser k-mesh as a check (12 atoms, 360 k-points): 29 s on 4 vCPUs (Intel Xeon).", "r²SCAN single point (12 atoms, 360 k-points): 45 s on 4 vCPUs (AMD EPYC).", "Together these used 10 vCPU-minutes."]}}